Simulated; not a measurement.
{"formula": "Fe3CrSn2(PO4)6", "space_group": "R3", "property": "Mössbauer parameters", "of": {"nucleus": "119Sn"}, "method": {"name": "r²SCAN", "program": "dft", "known_error": "In our tests its isomer shifts missed 27 measured ones by 0.12 mm/s on average, and its splittings were typically a quarter off, and too large for tin(II)."}, "notes": ["The parameters are for atoms at rest. Velocities are for the γ ray of 23.87 keV. They are calculated without the U, on the structure and in the magnetic order that r²SCAN+U gave. The splitting has the sign of eQVzz, for the excited level's tabulated quadrupole moment Q of −132 mb (Stone, IAEA, INDC(NDS)-0833, 2021). A site's number counts its element's sites in the structure's order.", "The hyperfine field rests on the calculated magnetic order, leaves out its orbital and dipolar parts, and isn't given as a value. At Sb in Pd₂MnSb it was 15% too large (Phys. Rev. C 13, OSTI 7362589).", "The isomer shift is against CaSnO₃ or SnO₂, from the density at the nucleus by a straight line that is fitted to the measured shifts of 27 sites. How well it ranks similar crystals hasn't been tested.", "Spin–orbit coupling is left out, which can move the gradients at and beside Sn. In our tests it moved some heavy elements' by next to nothing, and Bi's in Bi₂Se₃ by over half.", "The gradients are those of the magnetic state, whose order, uneven filling of the orbitals or slight distortion can give a site a gradient or an asymmetry that the structure's symmetry forbids.", "The remaining notes are on the crystal's structure and ground state.", "In our tests on oxides, the gap in r²SCAN with a U missed measured ones by 0.5 eV on average, and was about as often too wide as too narrow.", "r²SCAN+U can choose the wrong magnetic order, or give one to a crystal that really has none."], "structure": {"cell": {"a": 8.603, "c": 21.313}, "sites": [["Fe", "3a", 0, 0, 0], ["Fe", "3a", 0, 0, 0.2033], ["Fe", "3a", 0, 0, 0.5064], ["Cr", "3a", 0, 0, 0.712], ["Sn", "3a", 0, 0, 0.3549], ["Sn", "3a", 0, 0, 0.8558], ["P", "9b", 0.0382, 0.6613, 0.7669], ["P", "9b", 0.0469, 0.3737, 0.2761], ["O", "9b", -0.0103, 0.1922, 0.5482], ["O", "9b", 0.0025, 0.8067, 0.0422], ["O", "9b", 0.0002, 0.8166, 0.7699], ["O", "9b", 0.0382, 0.1847, 0.2819], ["O", "9b", 0.1325, 0.6615, 0.8278], ["O", "9b", 0.1422, 0.4742, 0.3341], ["O", "9b", 0.1485, 0.4799, 0.6056], ["O", "9b", 0.1857, 0.7025, 0.095]], "relaxed_in": "r²SCAN+U (U = 2.5 eV on Fe and 1 eV on Cr)", "starting_structure": "a calculated one from the Materials Project"}, "values": {"sites": {"Sn1": {"isomer_shift_mm_per_s": 0.17, "quadrupole_splitting_mm_per_s": 0.78, "Vzz_1e21_V_per_m2": -9.38, "asymmetry": 0, "Vzz_axis": "along c", "contact_hyperfine_field_T": null}, "Sn2": {"isomer_shift_mm_per_s": 4.59, "quadrupole_splitting_mm_per_s": 0.52, "Vzz_1e21_V_per_m2": -6.23, "asymmetry": 0, "Vzz_axis": "along c", "contact_hyperfine_field_T": null}}, "mean_isomer_shift_mm_per_s": 2.38}, "ground_state": {"method": "r²SCAN+U", "program": "dft", "energy_above_hull_meV_per_atom": 88, "magnetic_order": "ferrimagnetic"}, "notes_on_the_results": {"notes": ["At Sn1 the calculation gives a contact hyperfine field of −0.9 T, counted as positive along the crystal's net spin moment.", "At Sn2 the calculation gives a contact hyperfine field of −4.3 T, counted as positive along the crystal's net spin moment.", "By Löwdin's projections, Sn1's valence shell holds 0.87 s and 1.33 p electrons, of which the p orbital along the axis of Vzz holds 0.49 electrons, and the two across it 0.42 each on average; Sn2's valence shell holds 1.92 s and 1.02 p electrons, of which the p orbital along the axis of Vzz holds 0.40 electrons, and the two across it 0.31 each on average. These counts move charge from anions to cations, so they compare only between sites with like neighbours, and to about 0.03 electron. In our tests an imbalance of under 0.2 electron followed the gradient poorly. In a few test crystals an s electron was worth about +3.6 mm/s of shift, and a p electron −0.4."]}, "run_times": {"this_property": ["r²SCAN single point, 2 runs (36 atoms, spin-polarised): 16 s (3×3×3 k-mesh) and 37 s (98 k-points) on 16 vCPUs (AMD EPYC).", "r²SCAN single point with electric field gradients (36 atoms, 98 k-points, spin-polarised): 68 s on 16 vCPUs (AMD EPYC).", "r²SCAN single point (36 atoms, 98 k-points, spin-polarised): 84 s on 16 vCPUs (AMD EPYC).", "Together these used 55 vCPU-minutes."]}}